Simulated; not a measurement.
{"formula": "LiSrBS3", "space_group": "Pnma", "property": "lattice thermal conductivity", "of": {"temperature_K": 300}, "method": {"name": "harmonic phonons by finite displacements in r²SCAN", "program": "Our DFT code for the forces and phonopy 4.13 for the interpolation, with our own scripts for the force constants and sums", "known_error": "In our tests of r²SCAN, 11 of 136 crystals with a measured structure had an imaginary mode, and in 7 crystals whose lowest mode was at 20i to 73i cm⁻¹, VASP's lay within 9 cm⁻¹ of it."}, "notes": ["The remaining notes are on the crystal's structure and ground state.", "The gap in r²SCAN is typically 20 to 30% too narrow, by our tests."], "caution": "Some of these results are doubtful; see the notes after them.", "values": {"conductivity_W_per_m_K": null}, "structure": {"cell": {"a": 7.554, "b": 9.118, "c": 7.071}, "sites": [["Li", "4a", 0, 0, 0], ["Sr", "4c", 0.1422, 0.25, 0.4725], ["B", "4c", 0.2135, 0.25, 0.0385], ["S", "4c", 0.023, 0.25, 0.878], ["S", "8d", 0.1969, 0.5793, 0.6321]], "relaxed_in": "r²SCAN", "starting_structure": "a measured one from the Crystallography Open Database"}, "ground_state": {"method": "r²SCAN", "program": "our DFT code", "energy_above_hull_meV_per_atom": 0, "magnetic_order": "none"}, "notes_on_the_results": {"notes": ["No conductivity was calculated, since the Boltzmann equation needs every phonon to be real.", "There are imaginary modes at 8 of the 8 wavevectors that were calculated. The lowest calculated mode is 65i cm⁻¹ at Γ. It has 73% of its kinetic energy on Li and 19% on S. Li moves furthest. So the crystal would distort at 0 K, unless zero-point motion prevents it. Heat can make such a structure stable, which harmonic phonons can't show."]}, "run_times": {"this_property": ["Our DFT code, r²SCAN single point (24 atoms, 32 k-points): 20 s on 4 vCPUs (AMD EPYC).", "Our DFT code, r²SCAN single point, 94 runs: from 10 s (24 atoms, 32 k-points) to 35 s (48 atoms, 16 k-points) on 16 vCPUs, summing to 32 min.", "Our DFT code, r²SCAN DFPT permittivity and Born charges with their ground state (24 atoms, 36 k-points, further k-points of its own for the field's response): 14 s on 16 vCPUs (AMD EPYC).", "phonopy, phonon spectrum and thermal properties from given force constants (24 atoms): 8 s on 4 vCPUs (Intel Xeon).", "phonopy, phonon density of states from given force constants (24 atoms): 2 s on 4 vCPUs (Intel Xeon).", "Together these used 8.6 vCPU-hours."]}}